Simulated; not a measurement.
{"material": "amorphous B₆₉H₂₆N₅ at 1.470 g/cm³", "family": "covalent amorphous films", "design": {"base": "B", "second": "H", "second_percent": 26, "third": "N", "third_percent": 5, "fourth": null, "fourth_percent": 0, "packing": 66}, "nominal_atomic_percent": {"B": 69.0, "H": 26.0, "N": 5.0}, "method": "One cell of this glass, which learned potentials quenched from the melt and DFT then relaxed. One cell's values scatter about the glass's. Springs hindered gas molecules from forming while it was hot, and where there is Si they also hinder any O from bonding to C or H. The density is an input. So fast a quench leaves far more dangling bonds than a real film has, and the composition may really crystallise or unmix. VASP then calculated the cells in r²SCAN+rVV10 at one k-point, without spin. A cell counts as relaxed if no force is over 0.15 eV/Å. A learned potential proposes how the ions follow a strain or a field, and directions in which it slides are pinned. That can leave one cell's modulus a fifth too high. The moduli are Voigt's averages, an upper bound. Neighbours are counted within 0.4 Å of the sum of their covalent radii but not across four-membered rings, and their means are over the atoms other than hydrogen. The mean bond length averages each kind of bond's median, and leaves out bonds to hydrogen. The formation energy is from the elements' crystals and molecules, whose runs had their own cutoff and k-meshes, with no correction. The electrons' responses are plain r²SCAN's. The spectrum is of independent electrons on a finer mesh, with the empty bands raised by HSE06's shift. The index is at 633 nm, from ε∞ in a finite field, with that spectrum's dispersion. A defect's absorption can pull a cell's index below √ε∞.", "check_against_measurements": {"summary": "Against measurements on deposited films, at their measured densities, this method's mean error, and its root-mean-square error in a change, were: Young's modulus 15% high and 31% (9 cases, and 4 with no value); index 31% high and 76% (10 cases, and 7 with no value); dielectric constant κ 4% low and 23% (13 cases, and 1 with no value). Over amorphous materials of all sorts, they were 1% high and 2% for 50 bond lengths, and 1% high and 13% for 53 coordination numbers. The index did no better than predicting no change. No formation energy or thermal conductivity was compared.", "properties": {"Young's modulus": {"bar": "missed, with an error in a change of 31%, against a bar of 22% and 143% for predicting no change", "least_change_taken_as_resolved": "37%"}, "dielectric constant κ": {"bar": "missed, with an error in a change of 23%, against a bar of 15% and 40% for predicting no change", "least_change_taken_as_resolved": "27%"}, "mean bond length": {"bar": "missed, with an error in a change of 2.7% among films, against a bar of 2% and 22% for predicting no change", "least_change_taken_as_resolved": "4%"}, "mean coordination number": {"bar": "missed, with an error in a change of 13% (15% among films), against a bar of 10% and 69% for predicting no change", "least_change_taken_as_resolved": "17%"}}, "failed": {"refractive index": "an error in a change of 76%, against a bar of 3.5% and 18% for predicting no change"}}, "atoms_in_the_cell": {"B": 84, "H": 32, "N": 6}, "density_g_per_cm3": 1.47, "youngs_modulus_gpa": 83.242, "mean_coordination": 5.567, "mean_bond_length_angstrom": 1.776, "formation_energy_ev_per_atom": 0.026, "pressure_gpa": -2.54, "bulk_modulus_gpa": 39.352, "shear_modulus_gpa": 36.272, "hse06_gap_between_levels_at_gamma_ev": 1.141, "failures": ["It gave no response to a field. Its ε∞ was very uneven or far too large, as a level in the gap can make it, and is left out."], "structure_from_the_learned_potential": {"cubic_cell_side_angstrom": 10.498, "positions_angstrom": {"B": [[7.27, 8.887, 10.158], [7.759, 5.844, 7.911], [3.302, 10.321, 4.291], [4.8, 0.803, 7.165], [6.439, 3.144, 4.886], [9.737, 9.803, 9.792], [8.559, 0.672, 5.3], [7.114, 1.566, 5.628], [0.397, 0.523, 7.257], [5.22, 2.672, 7.611], [4.004, 3.704, 6.594], [9.773, 1.683, 7.865], [9.873, 1.791, 4.659], [1.813, 0.139, 3.327], [0.551, 0.738, 4.043], [8.304, 7.508, 7.338], [1.943, 1.569, 7.109], [4.219, 9.222, 3.152], [10.494, 9.496, 8.168], [9.365, 6.601, 8.408], [8.874, 4.737, 5.494], [10.266, 4.597, 2.916], [2.264, 7.13, 3.856], [4.696, 4.06, 4.958], [7.463, 8.3, 6.03], [0.698, 1.719, 10.411], [0.541, 9.461, 3.771], [2.074, 7.562, 2.146], [7.632, 5.819, 4.77], [9.807, 2.167, 9.389], [6.932, 2.891, 6.757], [8.926, 0.628, 8.959], [9.354, 6.444, 4.955], [4.295, 1.056, 5.03], [1.313, 8.258, 4.961], [5.81, 0.463, 5.785], [9.549, 3.407, 8.258], [0.733, 7.754, 3.304], [7.108, 10.022, 5.77], [0.532, 10.481, 0.32], [6.58, 7.219, 7.191], [9.564, 0.93, 0.101], [7.464, 5.35, 3.04], [8.42, 6.789, 3.435], [1.547, 9.327, 2.194], [9.161, 8.009, 5.939], [6.489, 1.25, 7.251], [0.865, 1.126, 5.729], [10.128, 6.398, 3.346], [1.829, 0.504, 9.816], [8.649, 9.502, 5.312], [0.083, 5.509, 6.051], [9.755, 1.312, 6.298], [9.137, 7.507, 9.732], [8.587, 3.998, 2.683], [7.309, 0.314, 8.482], [9.999, 8.011, 7.476], [5.418, 9.203, 8.39], [0.239, 7.347, 6.004], [3.165, 10.397, 2.414], [3.668, 7.576, 2.961], [1.063, 1.642, 8.563], [9.436, 3.492, 4.186], [9.577, 4.943, 7.581], [0.343, 6.344, 7.516], [7.983, 4.302, 6.982], [9.01, 5.665, 2.207], [5.726, 4.076, 6.38], [1.618, 10.122, 4.982], [3.59, 1.937, 6.694], [6.436, 6.954, 5.481], [4.803, 2.599, 3.952], [2.79, 9.153, 5.834], [3.051, 9.821, 7.368], [10.462, 4.934, 4.587], [9.426, 0.006, 3.878], [5.973, 1.412, 4.339], [3.74, 2.699, 5.242], [7.7, 4.068, 4.196], [3.25, 8.787, 1.74], [1.62, 10.314, 8.212], [1.011, 9.406, 9.569], [3.343, 8.397, 4.512], [6.651, 5.563, 6.468]], "H": [[6.389, 5.469, 2.533], [5.395, 9.373, 3.196], [0.71, 4.207, 2.296], [5.248, 5.538, 0.068], [6.397, 0.859, 3.377], [2.3, 6.042, 4.327], [1.457, 8.35, 9.884], [5.166, 7.021, 8.875], [0.61, 9.85, 1.435], [1.796, 6.803, 1.272], [5.136, 2.93, 8.773], [3.579, 0.807, 1.78], [8.85, 1.079, 1.03], [3.274, 4.466, 7.138], [9.026, 5.998, 1.041], [7.217, 5.652, 8.963], [4.524, 5.072, 4.376], [4.586, 2.719, 2.795], [1.146, 2.539, 0.641], [4.284, 5.069, 9.335], [6.902, 7.704, 1.35], [4.549, 7.584, 7.436], [8.3, 3.164, 1.883], [8.066, 7.908, 3.231], [3.645, 8.747, 0.617], [5.495, 8.373, 0.692], [1.381, 6.185, 8.074], [8.852, 10.455, 2.842], [3.757, 6.181, 10.412], [5.432, 7.135, 4.878], [4.476, 6.729, 2.768], [2.963, 0.636, 10.124]], "N": [[4.401, 10.062, 7.898], [6.489, 8.233, 0.596], [6.641, 9.673, 9.056], [8.758, 8.687, 10.224], [5.369, 7.719, 8.037], [4.571, 5.872, 9.886]]}}, "structure_relaxed_by_dft": {"cubic_cell_side_angstrom": 10.498, "positions_angstrom": {"B": [[7.207, 8.895, 10.175], [7.773, 5.848, 7.906], [3.366, 10.303, 4.256], [4.733, 0.8, 7.162], [6.429, 3.142, 4.829], [9.693, 9.819, 9.835], [8.572, 0.619, 5.253], [7.108, 1.505, 5.648], [0.475, 0.597, 7.287], [5.246, 2.71, 7.605], [4.082, 3.734, 6.585], [9.73, 1.624, 7.86], [9.823, 1.773, 4.642], [1.828, 0.116, 3.306], [0.609, 0.772, 4.059], [8.276, 7.58, 7.357], [1.926, 1.742, 7.111], [4.307, 9.242, 3.071], [10.446, 9.492, 8.214], [9.318, 6.645, 8.517], [8.753, 4.658, 5.437], [10.294, 4.542, 2.946], [2.343, 7.149, 3.891], [4.707, 4.046, 4.961], [7.447, 8.322, 6.048], [0.666, 1.762, 10.374], [0.553, 9.457, 3.732], [2.116, 7.564, 2.136], [7.612, 5.817, 4.708], [9.699, 2.207, 9.367], [7.001, 2.895, 6.715], [8.856, 0.621, 8.999], [9.341, 6.402, 4.948], [4.286, 1.042, 5.039], [1.226, 8.246, 4.941], [5.813, 0.456, 5.817], [9.244, 3.435, 8.329], [0.787, 7.669, 3.321], [7.155, 10.087, 5.736], [0.491, 0.044, 0.34], [6.582, 7.204, 7.151], [9.523, 0.971, 0.12], [7.492, 5.356, 2.958], [8.475, 6.775, 3.445], [1.576, 9.324, 2.194], [9.131, 7.97, 5.926], [6.444, 1.266, 7.282], [0.869, 1.076, 5.737], [10.189, 6.321, 3.392], [1.787, 0.524, 9.797], [8.715, 9.504, 5.435], [0.015, 5.512, 6.121], [9.736, 1.168, 6.323], [9.095, 7.524, 9.88], [8.613, 3.98, 2.637], [7.249, 0.34, 8.519], [9.967, 8.018, 7.511], [5.399, 9.187, 8.37], [0.198, 7.345, 6.013], [3.225, 10.427, 2.437], [3.727, 7.597, 2.909], [1.011, 1.683, 8.556], [9.396, 3.472, 4.181], [9.554, 5.052, 7.762], [0.304, 6.368, 7.558], [8.188, 4.215, 6.999], [9.084, 5.652, 2.204], [5.811, 4.065, 6.343], [1.609, 10.079, 4.99], [3.563, 1.951, 6.732], [6.42, 6.97, 5.438], [4.835, 2.587, 3.955], [2.808, 9.144, 5.735], [3.008, 9.733, 7.342], [10.407, 4.913, 4.643], [9.506, 0.053, 3.822], [5.96, 1.406, 4.341], [3.773, 2.702, 5.262], [7.649, 4.067, 4.108], [3.277, 8.797, 1.7], [1.592, 10.199, 8.209], [0.97, 9.43, 9.62], [3.507, 8.418, 4.459], [6.677, 5.575, 6.395]], "H": [[6.473, 5.547, 2.363], [5.477, 9.434, 3.015], [0.731, 4.123, 2.338], [5.246, 5.562, 0.093], [6.413, 0.842, 3.397], [2.379, 6.045, 4.327], [1.411, 8.382, 9.98], [5.155, 6.988, 8.859], [0.599, 9.867, 1.449], [1.879, 6.794, 1.256], [5.177, 2.963, 8.77], [3.636, 0.863, 1.833], [8.812, 1.138, 1.053], [3.318, 4.511, 7.067], [9.149, 5.995, 1.045], [7.179, 5.613, 8.921], [4.454, 5.039, 4.374], [4.565, 2.725, 2.808], [1.113, 2.587, 0.603], [4.263, 4.998, 9.413], [6.875, 7.673, 1.362], [4.547, 7.52, 7.421], [8.354, 3.189, 1.787], [8.158, 7.901, 3.2], [3.64, 8.776, 0.563], [5.448, 8.224, 0.649], [1.357, 6.216, 8.098], [8.926, 10.482, 2.786], [3.726, 6.145, 10.453], [5.371, 7.149, 4.89], [4.525, 6.735, 2.728], [2.922, 0.649, 10.125]], "N": [[4.368, 10.022, 7.857], [6.452, 8.146, 0.573], [6.588, 9.66, 9.075], [8.708, 8.73, 10.306], [5.361, 7.675, 8.025], [4.538, 5.841, 9.916]]}}, "run_times": ["melt and quenches on learned NEPs in LAMMPS, and an anneal on PET-MAD-S 1.6, 6 runs (120 to 122 atoms): 3,528 to 7,440 s each on 4 vCPUs (AMD EPYC, Intel Xeon).", "r²SCAN+rVV10 relaxation in VASP, 5 runs (120 to 122 atoms): 530 to 1,670 s each on 16 vCPUs (AMD EPYC, Intel Xeon).", "r²SCAN response to a field in VASP, 3 runs (120 to 122 atoms): 1,256 to 1,665 s each on 16 vCPUs (AMD EPYC).", "r²SCAN response to a field in VASP (again, by damped steps, as the Born charges had missed their sum rule), 2 runs (120 to 122 atoms): 3,134 to 3,238 s each on 16 vCPUs (AMD EPYC).", "r²SCAN+rVV10 force constants in VASP, with no result: 460 s on 16 vCPUs (AMD EPYC).", "r²SCAN+rVV10 elastic constants in VASP, 5 runs (120 to 122 atoms): 979 to 1,565 s each on 16 vCPUs (AMD EPYC, Intel Xeon).", "HSE06 levels in VASP, 3 runs (120 to 122 atoms): 55 to 88 s each on 16 vCPUs (AMD EPYC, Intel Xeon).", "r²SCAN optical spectrum in VASP, 3 runs (120 to 122 atoms): 373 to 495 s each on 16 vCPUs (AMD EPYC).", "r²SCAN+rVV10 force constants in VASP, 2 runs (120 to 122 atoms): 688 to 713 s each on 16 vCPUs (Intel Xeon)."]}